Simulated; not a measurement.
{"formula": "Y0.875Ca0.125TiO3", "space_group": "Pnma", "property": "random alloy", "of": {"alloy": "Y1-xCaxTiO3", "x": 0.125}, "method": {"name": "r²SCAN+U (U = 1.4 eV on Ti) on a special quasirandom cell of 80 atoms, at 0 K and without the entropy of mixing; the gap is HSE06's without spin–orbit coupling, from that cell's highest filled level to its lowest empty one", "program": "The DFT code, and icet 4.0 for the arrangement", "known_error": "In our tests on seven magnetic oxides of Ti or V, HSE06's gap was 0.9 to 2.2 eV wider than the measured one."}, "notes": ["The gap is that of one small arrangement, whose outermost levels may lie on a few atoms, so it can differ in a larger cell.", "In our tests two codes' mixing energies differed by up to 1.3 meV per atom, which here would be 0.06 eV in the interaction parameter.", "HSE06 can hold up the moments of an open d shell, and open a false gap in a compound that is really a metal, or make a real gap far too wide.", "r²SCAN+U can choose the wrong magnetic order for an end member, or give one to a crystal that really has none.", "The cell holds only 2 Ca atoms, so it is a rough stand-in for a random alloy.", "The formation energy is relative to hcp Y (ferromagnetic in r²SCAN, unlike the real metal; the moments lower that metal by about 40 meV per Y atom), fcc Ca, Ti's fitted energy and O₂'s fitted energy."], "caution": "Some of these results are doubtful; see the notes after them.", "values": {"band_gap_eV": 1.5, "mixing_energy_meV_per_atom": 1.3, "interaction_parameter_eV_per_shared_site": 0.058, "formation_energy_eV_per_atom": -3.576, "net_spin_moment_μB_per_atom": 0.18, "mean_sizes_of_spin_moments_in_atomic_spheres_μB": {"Ti": 0.6}, "density_g_per_cm3": 5.12, "volume_Å3_per_atom": 11.58, "volume_above_vegards_law_percent": 0.1}, "structure": {"cell": {"a": 5.688, "b": 7.626, "c": 5.338}, "sites": [[{"Y": 0.875, "Ca": 0.125}, "4c", 0.0719, 0.25, 0.4787], ["Ti", "4a", 0, 0, 0], ["O", "4c", 0.4586, 0.25, 0.6189], ["O", "8d", 0.1916, 0.5572, 0.6926]], "relaxed_in": "r²SCAN+U", "starting_structure": "one between the relaxed YTiO3 and CaTiO3, both begun in the structure of YTiO3, which is a measured one from the Crystallography Open Database"}, "ground_state": {"method": "r²SCAN+U", "program": "dft", "energy_above_hull_meV_per_atom": 1}, "notes_on_the_results": {"notes": ["The cell's spins were started in the ferromagnetic order that was found for YTiO3, with its ions' orbitals filled as in the end members. No other start was tried, so a lower state may exist, and a real alloy's spins may be disordered. The mixing energy is taken from each end member's own lowest state, which for CaTiO3 has no moments.", "A U can give moments to a compound with one d electron that really has none, as it does the metal SrVO₃, and VO₂, whose ions really pair. An end member here has similarly small moments, so the alloy's values may share that doubt.", "The structure is the supercell's average, in YTiO3's symmetry, and the atoms lie up to 0.12 Å from its sites. A learned potential took the relaxation's first steps, and DFT finished it."]}, "run_times": {"this_property": ["r²SCAN+U single point, 13 runs (spin-polarised): from 8 s (20 atoms, 36 k-points) to 36 s (20 atoms, 180 k-points) on 16 vCPUs, summing to 4.3 min.", "r²SCAN+U single point, 18 runs: from 7 s (20 atoms, 24 k-points, spin-polarised, light settings) to 7.1 min (40 atoms, 100 k-points, spin-polarised) on 4 vCPUs, summing to 15 min.", "r²SCAN+U search for the lowest filling of the orbitals, 2 runs (20 atoms, 18 k-points, spin-polarised, light settings): 13 to 68 s each on 4 vCPUs (Intel Xeon 6975P-C).", "r²SCAN+U relaxation (20 atoms, 90 k-points, spin-polarised, 8 steps): 5 s on one H100 GPU.", "r²SCAN+U single point with band energies, 2 runs (20 atoms, 200 k-points, spin-polarised): 33 s (bands at 15 k-points) and 73 s (bands at 72 k-points) on 4 vCPUs.", "r²SCAN+U single point with band energies (20 atoms, 200 k-points, bands at 10 k-points, spin-polarised): 16 s on 16 vCPUs (Intel Xeon).", "The learned potential PET-MAD, first guess at the structure, which DFT may not use (20 atoms): 15 s on 4 vCPUs (AMD EPYC).", "r²SCAN+U single point, 3 runs (20 atoms): from 17 s (36 k-points, spin-polarised) to 19 s (200 k-points) on 4 vCPUs (AMD EPYC), summing to 55 s.", "r²SCAN+U single point (80 atoms, 48 k-points, spin-polarised): 4.7 min on 16 vCPUs (AMD EPYC).", "r²SCAN+U relaxation, 2 runs (20 atoms, 36 k-points, 5 steps): 18 to 19 s each on 4 vCPUs (AMD EPYC).", "r²SCAN+U relaxation (80 atoms, 3×3×3 k-mesh, spin-polarised, 6 steps): 7.0 min on 16 vCPUs (AMD EPYC).", "r²SCAN+U single point with band energies, 4 runs: from 12 s (20 atoms, 200 k-points, bands at 36 k-points) to 12 min (80 atoms, 48 k-points, bands at 119 k-points, spin-polarised) on 16 vCPUs (AMD EPYC), summing to 22 min.", "The learned potential PET-OMat, relaxations of the shaken end members, with the choice of their supercell (80 atoms): 62 s on 4 vCPUs (AMD EPYC).", "icet and the learned potential PET-OMat, search for a special quasirandom structure, and its relaxation to start DFT from (80 atoms): 43 s on 4 vCPUs (AMD EPYC).", "r²SCAN+U relaxation, unconverged (80 atoms, 3×3×3 k-mesh, spin-polarised, 6 steps): 19 min on 16 vCPUs (AMD EPYC).", "HSE06 single point with band energies (80 atoms, 8 k-points, bands at 2 k-points, spin-polarised): 4.8 min on 32 vCPUs (AMD EPYC).", "Together these used 19 vCPU-hours and 5 s of an H100.", "Its runs, timed or not, include those on its pure end members."]}}